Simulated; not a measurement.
{"formula": "La2CuAlS5", "space_group": "Cmc2_1", "property": "orbital make-up of the electronic states", "method": {"name": "r²SCAN, with Löwdin's projections of the states", "program": "our DFT code", "known_error": "In our tests on 61 crystals, our DFT code and VASP agreed within 0.05 eV on a centre and 1 point on a share nine times in ten, but another choice of orbitals often changes a share by 10 to 60% of itself, and typically moves a centre by 0.1 eV, or by 0.3 for an early metal's d and 0.7 for a metal's p."}, "notes": ["Our DFT code projects the states on free atoms' orbitals, made orthogonal by Löwdin's method, and our own script averages over energy, so counts and shares are approximate.", "A shell's centre is the mean energy of the middle 80% of its filled states, over all its element's atoms, and its marks are the means around their 10% and 90% points. Its count includes its share of the bonds, so a formally empty shell has one too.", "Energies are from the valence-band top, and states are counted down to −12 eV, or −17 for La 5d, Al 3p and S 3p. A shell may have gaps between its marks, so its centre is a mean and needn't be a level. Weight in a distant band can pull a mark far out, and the centre too.", "The shares of the highest filled and the lowest empty state are means over any states that are degenerate with them. Those within 0.3 eV can differ, since a flatter band nearby can outweigh that state.", "The rest of the states lies in shells that aren't named, such as most elements' outer s, or in no orbital, as between the atoms. Most metals' empty p shells aren't projected on, so their neighbours' counts and shares take in part of that weight.", "The d shell of La is wide enough to take in part of the neighbours' states, so its weight in the filled states can be too high.", "The f shell of La is empty in the free atom, so its count is mixed in from other states, and its weight in the filled states depends much on the projection.", "r²SCAN puts the empty f levels of La too low, so their share of the lowest empty states can be too high.", "The remaining notes are on the crystal's structure and ground state.", "r²SCAN puts Cu's and Ag's filled d levels too high, so such a compound's gap is typically 0.6 to 1.1 eV too narrow, and can close."], "structure": {"cell": {"a": 3.991, "b": 17.136, "c": 11.165}, "sites": [["La", "4a", 0, 0.1146, 0], ["La", "4a", 0, 0.12, 0.3807], ["Cu", "4a", 0, 0.2436, 0.5925], ["Al", "4a", 0, 0.4058, 0.2127], ["S", "4a", 0, 0.0414, 0.6376], ["S", "4a", 0, 0.3057, 0.3497], ["S", "4a", 0, 0.3107, 0.0467], ["S", "4a", 0, 0.3573, 0.6876], ["S", "4a", 0, 0.4915, 0.3892]], "relaxed_in": "r²SCAN", "starting_structure": "a calculated one from the Alexandria database"}, "values": {"filled_shells": {"La 5d": {"electrons_per_atom": 1.8, "centre_eV": null, "lower_mark_eV": null, "upper_mark_eV": -1.2}, "La 4f": {"electrons_per_atom": 0.2, "centre_eV": -1.88, "lower_mark_eV": -4.0, "upper_mark_eV": -0.5}, "Cu 3d": {"electrons_per_atom": 9.7, "centre_eV": -1.82, "lower_mark_eV": -3.6, "upper_mark_eV": -0.7}, "Al 3p": {"electrons_per_atom": 1.6, "centre_eV": null, "lower_mark_eV": null, "upper_mark_eV": -2.4}, "S 3p": {"electrons_per_atom": 4.7, "centre_eV": -2.79, "lower_mark_eV": -5.0, "upper_mark_eV": -1.0}}, "shares_within_0.3_eV_of_the_valence_band_top_percent": {"S 3p": 51, "Cu 3d": 37, "La 5d": 4, "La 4f": 4, "the rest": 3}, "shares_within_0.3_eV_of_the_conduction_band_bottom_percent": {"La 5d": 61, "S 3p": 13, "La 4f": 11, "Cu 3d": 4, "Al 3p": 1, "the rest": 10}, "shares_of_the_highest_filled_state_percent": {"S 3p": 64, "Cu 3d": 23, "La 5d": 5, "La 4f": 3, "the rest": 5}, "shares_of_the_lowest_empty_state_percent": {"La 5d": 61, "S 3p": 14, "La 4f": 7, "Cu 3d": 6, "Al 3p": 1, "the rest": 12}}, "ground_state": {"method": "r²SCAN", "program": "our DFT code", "energy_above_hull_meV_per_atom": 41, "magnetic_order": "none"}, "notes_on_the_results": {"notes": ["Part of La 5d lies far down, among the s bands, which pull its lower mark down to −12.2 eV, and can pull its centre too, which comes out at −3.85 eV, so neither is given as a value.", "Part of Al 3p lies far down, among the s bands, which pull its lower mark down to −13.2 eV, and can pull its centre too, which comes out at −7.01 eV, so neither is given as a value."]}, "run_times": {"this_property": ["Our DFT code, r²SCAN single point with density of states (18 atoms, 147 k-points, 980-point k-mesh for the density of states): 1.8 min on 16 vCPUs (AMD EPYC)."]}}